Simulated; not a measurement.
{"formula": "BaB2Se4", "space_group": "Cccm", "property": "point defect", "of": {"defect": "interstitial H"}, "method": {"name": "HSE06 supercell at one k-point, with the atoms held where r²SCAN+rVV10 left them after a search in PBEsol, and corrected for its size", "program": "VASP 6.6.1, with our DFT code for the band gap and the permittivities, and pydefect 0.10.1 for the correction", "known_error": "Hydrogen's levels were 0.09 eV from measured ones on average in eight semiconductors."}, "notes": ["Charges from +1 to −1 were calculated, in a supercell of 56 atoms whose images lie 11.1 Å apart. There, at one mean-value k-point, away from Γ, VASP relaxed twelve defect structures with PBEsol, and then, with r²SCAN+rVV10, the best at each charge that the defect held. A relaxation stops, often at its first step in the second functional, once it is predicted to gain under 4 meV more in the first or 8 meV in the second, and that gain is counted. One that runs out of steps may have up to 50 meV left. The size correction (after Kumagai and Oba) uses a static permittivity of 7.5 to 9.9 by axis.", "Only its likeliest places were calculated, so a lower one may have been missed. Only the nearest neighbours are listed, so longer bonds may be left out.", "The remaining notes are on the crystal's structure and ground state.", "The crystal lies 16 meV per atom above another structure of this formula, one built by analogy with a form of BaB₂S₄, in space group Cc.", "The gap in r²SCAN+rVV10 is typically 20 to 30% too narrow, by our tests."], "caution": "Some of these results are doubtful; see the notes after them.", "structure": {"cell": {"a": 5.542, "b": 11.079, "c": 11.089}, "sites": [["Ba", "4a", 0, 0, 0.25], ["B", "8l", 0.0002, 0.2517, 0], ["Se", "8k", 0.25, 0.25, 0.1393], ["Se", "8l", 0.2495, 0.8894, 0]], "relaxed_in": "r²SCAN+rVV10", "starting_structure": "a calculated one, made by putting other elements into a structure from the Materials Project or the Crystallography Open Database and relaxing it with the learned potential PET-OMat"}, "values": {"host_band_gap_eV": 2.54, "stable_charges": [1, 0, -1], "transition_levels": [{"charges": "+1/0", "above_valence_band_eV": 1.2, "below_conduction_band_eV": 1.34}, {"charges": "0/-1", "above_valence_band_eV": 1.22, "below_conduction_band_eV": 1.32}]}, "ground_state": {"method": "r²SCAN+rVV10", "program": "our DFT code", "energy_above_hull_meV_per_atom": 16, "magnetic_order": "none"}, "notes_on_the_results": {"notes": ["VASP then ran HSE06 on three of the defect's structures and on the perfect cell, with the atoms held. Those are the states that were stable in r²SCAN or might become so, and the hybrid hasn't tested any other charge. The valence-band top is the perfect cell's highest level, moved by r²SCAN's step from its k-point to the true top, and the gap of 2.5 eV is HSE06's by our DFT code.", "As the Fermi level rises through the gap, the defect's charge goes from +1 to 0, then −1. (+1/0) lies 1.20 eV above the valence-band top and 1.34 eV below the conduction-band bottom. (0/−1) lies 1.22 eV above the valence-band top and 1.32 eV below the conduction-band bottom.", "Counting from the valence-band top, the study from r²SCAN+rVV10's energies, in the same gap, has (+1/0) at 1.08 eV; (0/−1) at 1.17 eV.", "At a charge of +1, it has 1 Se at 1.49 Å. At a charge of 0, with one unpaired electron and 51% of the atoms' spin on one Se, it has 1 B at 1.25 Å, and one Se atom has moved 0.8 Å away from it. At a charge of −1, it has 1 B at 1.19 Å, and one B atom has moved 1.0 Å towards it.", "The charge 0 is stable by only 0.01 eV, which is within this method's error, so it may not be stable at all. HSE06 often makes so wide a gap too narrow, by a few tenths of an eV or, in the widest, by over 2 eV, so levels may lie further from one edge or both than is given, and one just inside the true gap may be missed."]}, "run_times": {"this_property": ["Our DFT code, r²SCAN single point, 2 runs (14 atoms): 9 s (24 k-points) and 20 s (144 k-points) on 4 vCPUs (AMD EPYC).", "Our DFT code, r²SCAN single point with band energies (14 atoms, 24 k-points, bands at 56 k-points): 12 s on 16 vCPUs (AMD EPYC).", "Our DFT code, r²SCAN single point with band energies, 2 runs (14 atoms): 12 s (81 k-points, bands at 4 k-points) and 13 s (24 k-points, bands at 8 k-points) on 4 vCPUs.", "Our DFT code, HSE06 single point with band energies (14 atoms, 24 k-points, bands at 1 k-point): 96 s on 16 vCPUs (Intel Xeon).", "Our DFT code, r²SCAN DFPT Γ-point phonons, permittivity and Born charges with their ground state (14 atoms, 48 k-points, further k-points of its own for the field's response): 2.6 min on 16 vCPUs (Intel Xeon).", "pydefect, finite-size charge corrections, 14 runs: 2 to 3 s each on 4 vCPUs (AMD EPYC), summing to 29 s.", "Its runs, timed or not, include those on the perfect crystal, and the semilocal search for the defect's structures."]}}